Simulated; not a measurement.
{"formula": "Ag2CuHgF6", "space_group": "P2_1/c", "property": "electric field gradients and quadrupole couplings", "method": {"name": "r²SCAN+U (U = 3 eV on Cu)", "program": "dft", "known_error": "These runs use the DFT code's usual PAW data, as the ground state did."}, "notes": ["The gradients are for atoms at rest. Vzz is the tensor's principal value of largest size. A coupling is the size of eQVzz/h, for the isotope's tabulated quadrupole moment Q (Stone, IAEA, INDC(NDS)-0833, 2021). A site's number counts its element's sites in the structure's order.", "Spin–orbit coupling is left out, which can move the gradients at and beside Hg. In our tests it moved some heavy elements' by next to nothing, and Bi's in Bi₂Se₃ by over half.", "We haven't compared a gradient at Hg with measurement, so the known error doesn't cover it.", "The gradients are those of the magnetic state, whose order, uneven filling of the orbitals or slight distortion can give a site a gradient or an asymmetry that the structure's symmetry forbids. Where it makes a site's atoms differ, the largest is given. An NQR line leaves out the hyperfine field of that order, which would split it.", "The remaining notes are on the crystal's structure and ground state.", "In our tests on five chlorides and bromides, the gap in r²SCAN with a U was up to 1.5 eV too narrow. We have tested no fluoride, whose gap may be several eV too narrow.", "r²SCAN+U can choose the wrong magnetic order, or give one to a crystal that really has none.", "Where Cu is beyond divalent, the gap and the moments can be false: r²SCAN with a U gave both to LaCuO₃, whose films are paramagnetic metals (Wang et al., arXiv:2504.07369, 2025)."], "caution": "The crystal's structure or ground state is in some doubt; see the notes after the results.", "values": {"sites": {"Ag": {"Vzz_1e21_V_per_m2": -4.45, "asymmetry": 0.55}, "Cu": {"Vzz_1e21_V_per_m2": -23.3, "asymmetry": 0.08, "isotope": "63Cu", "quadrupole_coupling_size_MHz": 124, "highest_NQR_line_MHz": 61.9}, "Hg": {"Vzz_1e21_V_per_m2": -28.3, "asymmetry": 0.21, "Vzz_axis": "towards a neighbouring F", "isotope": "201Hg", "quadrupole_coupling_size_MHz": 265, "highest_NQR_line_MHz": 134}, "F1": {"Vzz_1e21_V_per_m2": 6.91, "asymmetry": 0.64}, "F2": {"Vzz_1e21_V_per_m2": 8.31, "asymmetry": 0.29}, "F3": {"Vzz_1e21_V_per_m2": 11.8, "asymmetry": 0.16}}}, "structure": {"cell": {"a": 5.749, "b": 5.924, "c": 10.041, "beta": 124.88}, "sites": [["Ag", "4e", 0.2671, 0.061, 0.7479], ["Cu", "2a", 0, 0, 0], ["Hg", "2d", 0.5, 0, 0.5], ["F", "4e", 0.1003, 0.0556, 0.2162], ["F", "4e", 0.2313, 0.7328, 0.0717], ["F", "4e", 0.3787, 0.2032, 0.0612]], "relaxed_in": "r²SCAN+U (U = 3 eV on Cu)", "starting_structure": "a calculated one from the Alexandria database"}, "ground_state": {"method": "r²SCAN+U", "program": "dft", "energy_above_hull_meV_per_atom": 27, "magnetic_order": "ferromagnetic", "kind_of_order_is_decided_in_this_method": false}, "notes_on_the_results": {"notes": ["The remaining notes are on the crystal's structure and ground state.", "The magnetic order is undecided, since the lowest states are too close to rank with confidence.", "The electrons with a U may settle in several states, and this is the lowest that a search found in this cell."]}, "run_times": {"this_property": ["r²SCAN+U single point with electric field gradients (20 atoms, 160 k-points, spin-polarised): 60 s on 16 vCPUs (Intel Xeon)."]}}